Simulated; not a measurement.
{"formula": "RbCuThTe3", "space_group": "Cmcm", "property": "orbital make-up of the electronic states", "method": {"name": "r²SCAN+rVV10, with Löwdin's projections of the states", "program": "our DFT code", "known_error": "In our tests on 61 crystals, our DFT code and VASP agreed within 0.05 eV on a centre and 1 point on a share nine times in ten, but another choice of orbitals often changes a share by 10 to 60% of itself, and typically moves a centre by 0.1 eV, or by 0.3 for an early metal's d and 0.7 for a metal's p."}, "notes": ["Our DFT code projects the states on free atoms' orbitals, made orthogonal by Löwdin's method, and our own script averages over energy, so counts and shares are approximate.", "A shell's centre is the mean energy of the middle 80% of its filled states, over all its element's atoms, and its marks are the means around their 10% and 90% points. Its count includes its share of the bonds, so a formally empty shell has one too.", "Energies are from the valence-band top, and states are counted down to −12 eV, or −17 for Rb 4p, Th 6d, Te 5s and Te 5p. A shell may have gaps between its marks, so its centre is a mean and needn't be a level. Weight in a distant band can pull a mark far out, and the centre too.", "The shares of the highest filled and the lowest empty state are means over any states that are degenerate with them. Those within 0.3 eV can differ, since a flatter band nearby can outweigh that state.", "In reality the 5f states of Th are much changed by spin–orbit coupling and by correlation, which are left out, so their figures are only a rough guide.", "The rest of the states lies in shells that aren't named, such as most elements' outer s, or in no orbital, as between the atoms. Most metals' empty p shells aren't projected on, so their neighbours' counts and shares take in part of that weight.", "The d shell of Th is wide enough to take in part of the neighbours' states, so its weight in the filled states can be too high.", "The f shell of Th is empty in the free atom, so its count is mixed in from other states, and its weight in the filled states depends much on the projection.", "r²SCAN puts the empty f levels of Th too low, so their share of the lowest empty states can be too high.", "These states are calculated without spin–orbit coupling, which would split Rb 4p, Te 5p, Th 5f and Th 6d.", "The remaining notes are on the crystal's structure and ground state.", "r²SCAN+rVV10 puts Cu's and Ag's filled d levels too high, so such a compound's gap is typically 0.6 to 1.1 eV too narrow, and can close.", "With spin–orbit coupling a gap in r²SCAN+rVV10 is usually too narrow, so it needn't be nearer the real one than the gap without."], "values": {"filled_shells": {"Rb 4p": {"electrons_per_atom": 6.0, "centre_eV": -11.19, "lower_mark_eV": -11.4, "upper_mark_eV": -10.6}, "Cu 3d": {"electrons_per_atom": 9.8, "centre_eV": -1.86, "lower_mark_eV": -2.8, "upper_mark_eV": -0.7}, "Th 6d": {"electrons_per_atom": 2.5, "centre_eV": null, "lower_mark_eV": null, "upper_mark_eV": -1.0}, "Th 5f": {"electrons_per_atom": 0.6, "centre_eV": -1.18, "lower_mark_eV": -3.9, "upper_mark_eV": -0.4}, "Te 5s": {"electrons_per_atom": 1.7, "centre_eV": -10.47, "lower_mark_eV": -11.3, "upper_mark_eV": -8.8}, "Te 5p": {"electrons_per_atom": 4.6, "centre_eV": -2.09, "lower_mark_eV": -3.6, "upper_mark_eV": -0.6}}, "shares_within_0.3_eV_of_the_valence_band_top_percent": {"Te 5p": 56, "Cu 3d": 29, "Th 5f": 11, "Th 6d": 3, "the rest": 2}, "shares_within_0.3_eV_of_the_conduction_band_bottom_percent": {"Th 6d": 71, "Te 5p": 10, "Th 5f": 5, "Cu 3d": 1, "Te 5s": 1, "the rest": 12}, "shares_of_the_highest_filled_state_percent": {"Te 5p": 57, "Cu 3d": 27, "Th 5f": 14, "the rest": 1}, "shares_of_the_lowest_empty_state_percent": {"Th 6d": 73, "Te 5p": 9, "Cu 3d": 2, "Te 5s": 1, "the rest": 16}}, "structure": {"cell": {"a": 4.427, "b": 15.89, "c": 11.613}, "sites": [["Rb", "4c", 0, 0.2551, 0.25], ["Cu", "4c", 0, 0.5317, 0.25], ["Th", "4a", 0, 0, 0], ["Te", "4c", 0, 0.9342, 0.25], ["Te", "8f", 0, 0.3701, 0.5668]], "relaxed_in": "r²SCAN+rVV10", "starting_structure": "a calculated one from the Alexandria database"}, "ground_state": {"method": "r²SCAN+rVV10", "program": "our DFT code", "energy_above_hull_meV_per_atom": 0, "magnetic_order": "none"}, "notes_on_the_results": {"notes": ["Part of Th 6d lies far down, among the s bands, which pull its lower mark down to −9.4 eV, and can pull its centre too, which comes out at −3.02 eV, so neither is given as a value.", "The highest energy at which Rb 4p holds most of the states is −10.92 eV, with no empty range between that and the next filled states."]}, "run_times": {"this_property": ["Our DFT code, r²SCAN+rVV10 single point with density of states (12 atoms, 108 k-points, 845-point k-mesh for the density of states): 2.0 min on 16 vCPUs (Intel Xeon)."]}}